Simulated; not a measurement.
{"formula": "BaBiTe2F", "space_group": "P4/nmm", "property": "relaxed structure and formation energy", "method": {"name": "r²SCAN+rVV10", "program": "dft"}, "notes": ["A learned potential took the relaxation's first steps, and DFT finished it. No distortion of lower symmetry was looked for, except any that an order of spins or orbitals brings, so the crystal may be unstable against one.", "The values with spin–orbit coupling rest on a further run, with no atom moved. All the others leave it out. In our tests on four compounds of Pb, formation energies lay 0.12 eV per atom below measured enthalpies on average without the coupling, and 0.03 below with it.", "The hull is built from a list of measured and predicted phases of these elements, in the same method. Most of those were relaxed by a learned potential and then loosely by DFT, which in a few left the potential's cell as it was.", "Without spin–orbit coupling, which lowers free atoms of Tl, Pb, Bi and Po, the cohesive energy is too high.", "A label such as Te1 counts that element's sites, in the structure's order.", "The formation energy is relative to bcc Ba, rhombohedral Bi, trigonal Te and F₂ molecules.", "Our list of phases has no other structure of this formula, so none was compared.", "Its two gaps alone don't show whether spin–orbit coupling has inverted the bands.", "Without spin–orbit coupling, the gap in r²SCAN+rVV10 of a compound of Pb, Bi or Po can be far wider than the real one, as it is in PbTe and Bi₂Te₃.", "With spin–orbit coupling a gap in r²SCAN+rVV10 is usually too narrow, unless the bands are inverted, so it needn't be nearer the real one than the gap without."], "caution": "Some of these results are doubtful; see the notes after them.", "values": {"formation_energy_eV_per_atom": -1.79, "energy_above_hull_meV_per_atom": 43, "cohesive_energy_eV_per_atom": 3.92, "band_gap_eV": 0.65, "gap_is_direct": false, "least_direct_gap_eV": 0.89, "density_g_per_cm3": 6.56, "volume_Å3_per_atom": 31.43, "magnetic_order": "none", "formation_energy_with_spin_orbit_eV_per_atom": -1.757, "band_gap_with_spin_orbit_eV": 0.07, "least_direct_gap_with_spin_orbit_eV": 0.39, "dimensions_of_bonding": 3, "is_polar": false, "nearest_neighbours_Å": {"Ba–F": 2.66, "Bi–Te": 2.84}, "neighbours": {"Ba": "4 F at 2.66 Å and 4 Te at 3.53 Å [BaF₄Te₄ square antiprism]", "Bi": "6 Te (1 at 2.84, 4 at 3.19 and 1 at 3.56 Å)", "Te1": "5 Bi (4 at 3.19 and 1 at 3.56 Å)", "Te2": "1 Bi at 2.84 Å and 4 Ba at 3.53 Å", "F": "4 Ba at 2.66 Å"}, "lowest_mixture_of_other_formulas": [{"formula": "Bi2Te3", "space_group": "R-3m", "share_of_atoms": 0.5, "formation_energy_eV_per_atom": -0.268, "structure_is_from": "the Materials Project"}, {"formula": "Ba2TeF2", "space_group": "I4/mmm", "share_of_atoms": 0.5, "formation_energy_eV_per_atom": -3.399, "structure_is_from": "Alexandria"}], "energy_above_that_mixture_meV_per_atom": 43}, "structure": {"origin_choice": 2, "cell": {"a": 4.461, "c": 15.795}, "sites": [["Ba", "2c", 0.25, 0.25, 0.0919], ["Bi", "2c", 0.25, 0.25, 0.628], ["Te", "2c", 0.25, 0.25, 0.4026], ["Te", "2c", 0.25, 0.25, 0.8075], ["F", "2a", 0.75, 0.25, 0]], "relaxed_in": "r²SCAN+rVV10", "before_relaxation": {"source": "a calculated one from the Alexandria database", "space_group": "P4/nmm", "origin_choice": 2, "cell": {"a": 4.498, "c": 16.218}, "sites": [["Ba", "2c", 0.25, 0.25, 0.0933], ["Bi", "2c", 0.25, 0.25, 0.6271], ["Te", "2c", 0.25, 0.25, 0.4079], ["Te", "2c", 0.25, 0.25, 0.8045], ["F", "2a", 0.75, 0.25, 0]]}}, "notes_on_the_results": {"notes": ["With a gap as narrow as this crystal's, r²SCAN+rVV10 can put the wrong valley lowest, as it does in Ge.", "Through its 4 Te and 4 F, Ba shares faces with 4 Ba, edges with 4 Ba, and corners with 4 Ba and 4 Bi. Through its 6 Te, Bi shares edges with 8 Bi, and corners with 4 Ba and 4 Bi (Bi–Te–Bi 163°).", "No moments survive from a start with parallel spins.", "The band gap is indirect, from Γ to a point near k = (0.47, 0, 0.36). The least direct gap lies at a point near k = (0.46, 0.05, 0.12). Here k is in the reciprocal axes of the conventional cell."], "on_the_method": {"known_error": "On compounds with a large volume per atom in our tests, it missed measured formation enthalpies by 0.06 eV per atom and volumes by 1.7% on average. Its competing phases and elements may have used any of our builds. Put on one zero, their energies agreed within 0.13 meV per atom in nine of ten, but about one magnetic run in fifty ended in another state."}}, "run_times": {"relaxation_and_ground_state": ["The learned potential PET-MAD, first guess at the structure, which DFT may not use (10 atoms): 8 s on 4 vCPUs (AMD EPYC).", "r²SCAN+rVV10 single point, 2 runs (10 atoms): 7 s (36 k-points) and 12 s (32 k-points, spin-polarised) on 4 vCPUs (AMD EPYC).", "r²SCAN+rVV10 relaxation (10 atoms, 64 k-points, 7 steps): 30 s on 4 vCPUs (AMD EPYC).", "r²SCAN+rVV10 relaxation (10 atoms, 144 k-points, 2 steps): 8 s on 16 vCPUs (AMD EPYC).", "r²SCAN+rVV10 single point with band energies, 2 runs (10 atoms, 72 k-points): 7 s (bands at 40 k-points) and 10 s (bands at 62 k-points) on 16 vCPUs (AMD EPYC).", "r²SCAN+rVV10 single point with band energies, 2 runs (10 atoms, 72 k-points): 15 s (bands at 38 k-points) and 18 s (bands at 32 k-points) on 4 vCPUs (AMD EPYC).", "r²SCAN+rVV10+SOC single point with band energies, 2 runs (10 atoms, 36 k-points): 9 s (bands at 14 k-points) and 30 s (with a search for the band edges over many further k-points) on 16 vCPUs (AMD EPYC).", "Together these used 23 vCPU-minutes."]}}